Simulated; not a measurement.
{"formula": "Tl2Tb2HfSe6", "space_group": "C2/m", "property": "relaxed structure and formation energy", "method": {"name": "r²SCAN+rVV10", "program": "our DFT code"}, "notes": ["A learned potential took the relaxation's first steps, and DFT finished it. No distortion of lower symmetry was looked for, except any that an order of spins or orbitals brings, so the crystal may be unstable against one.", "The values with spin–orbit coupling rest on a further run, with no atom moved. All the others leave it out. In our tests on six compounds, our DFT code and VASP differed by 0.01 eV per atom on average in the coupling's effect on the formation energy.", "The hull is built from a list of measured and predicted phases of these elements, in the same method. Most of those were relaxed by a learned potential and then loosely by DFT, which in a few left the potential's cell as it was.", "A label such as Se1 counts that element's sites, in the structure's order.", "Our list of phases has no other structure of this formula, so none was compared.", "Tb is calculated as trivalent, with its 4f electrons held in the core, so their moment and levels are left out. Its PAW file is pslibrary's, regenerated with an added f projector that was set by agreement with VASP.", "Holding 4f in the core leaves false steps in formation energy from one lanthanide to the next. The energy above the hull mostly cancels these steps. A frozen 4f shell overstates the lanthanides' contraction. In our r²SCAN tests against measured cells, insulators' volumes were typically 2% too large with Pr or Nd and 1 to 2% too small with Dy to Tm, against 0.5% too large with Y, La or Lu.", "The gap in r²SCAN+rVV10 is typically 20 to 30% too narrow, by our tests.", "Its values with spin–orbit coupling are our DFT code's without it, plus the changes that VASP finds in r²SCAN, since our DFT code can't add it with our PAW files that hold 4f electrons in the core."], "structure": {"cell": {"a": 6.983, "b": 12.061, "c": 8.063, "beta": 107.35}, "sites": [["Tl", "4g", 0, 0.1707, 0], ["Tb", "4h", 0, 0.3326, 0.5], ["Hf", "2c", 0, 0, 0.5], ["Se", "4i", 0.2446, 0, 0.2964], ["Se", "8j", 0.2287, 0.1565, 0.7029]], "relaxed_in": "r²SCAN+rVV10", "before_relaxation": {"source": "a calculated one from the Alexandria database", "space_group": "C2/m", "cell": {"a": 7.061, "b": 12.164, "c": 8.212, "beta": 107.19}, "sites": [["Tl", "4g", 0, 0.1703, 0], ["Tb", "4h", 0, 0.3324, 0.5], ["Hf", "2c", 0, 0, 0.5], ["Se", "4i", 0.244, 0, 0.2994], ["Se", "8j", 0.2271, 0.1566, 0.7]]}}, "values": {"formation_energy_eV_per_atom": -1.569, "energy_above_hull_meV_per_atom": 23, "band_gap_eV": 1.34, "gap_is_direct": false, "least_direct_gap_eV": 2.08, "density_g_per_cm3": 7.06, "volume_Å3_per_atom": 29.46, "magnetic_order_without_4f_moments": "none", "formation_energy_with_spin_orbit_eV_per_atom": -1.541, "band_gap_with_spin_orbit_eV": 1.27, "least_direct_gap_with_spin_orbit_eV": 1.95, "dimensions_of_bonding": 3, "is_polar": false, "nearest_neighbours_Å": {"Hf–Se": 2.69, "Tb–Se": 2.85, "Tl–Se": 3.23}, "neighbours": {"Tl": "6 Se (2 at 3.23, 2 at 3.26 and 2 at 3.31 Å) [TlSe₆ octahedron, angles 72 to 105°]", "Tb": "6 Se (2 at 2.85 and 4 at 2.86 Å) [TbSe₆ octahedron, angles 84 to 93°]", "Hf": "6 Se (4 at 2.69 and 2 at 2.70 Å) [HfSe₆ octahedron]", "Se1": "1 Hf at 2.70 Å, 2 Tb at 2.86 Å and 2 Tl at 3.23 Å", "Se2": "1 Hf at 2.69 Å, 2 Tb at 2.85 and 2.86 Å and 2 Tl at 3.26 and 3.31 Å"}, "shortest_distances_of_other_pairs_Å": {"Tl–Tl": 3.98}, "lowest_mixture_of_other_formulas": [{"formula": "TlTbSe2", "space_group": "R-3m", "share_of_atoms": 0.727, "formation_energy_eV_per_atom": -1.609, "structure_is_from": "the Materials Project"}, {"formula": "HfSe2", "space_group": "P-3m1", "share_of_atoms": 0.273, "formation_energy_eV_per_atom": -1.545, "structure_is_from": "the Materials Project"}], "energy_above_that_mixture_meV_per_atom": 23}, "notes_on_the_results": {"notes": ["Through its 6 Se, Tl shares edges with 3 Tl, 4 Tb and 2 Hf, and corners with 4 Tb and 2 Hf. Through its 6 Se, Tb shares edges with 4 Tl, 3 Tb and 3 Hf, and corners with 4 Tl. Through its 6 Se, Hf shares edges with 4 Tl and 6 Tb, and corners with 4 Tl.", "The formation energy is relative to hcp Tl, hcp Tb (taken without spin, though weak 5d moments would lower that metal by about 20 meV per atom in r²SCAN with 4f frozen), hcp Hf and trigonal Se.", "No moments survive from a start with parallel spins.", "The band gap is indirect, from the zone-boundary point k = (0, 0, 0.5) to the zone-boundary point k = (0, 1, 0). The least direct gap lies at the zone-boundary point k = (0, 0, 0.5). Here k is in the reciprocal axes of the conventional cell.", "In VASP's r²SCAN, the gap with spin–orbit coupling is 1.31 eV, against 1.38 eV without it."], "on_the_method": {"known_error": "On compounds with a large volume per atom in our tests, it missed measured formation enthalpies by 0.06 eV per atom and volumes by 1.7% on average. Its competing phases and elements may have used any of our builds. Put on one zero, their energies agreed within 0.13 meV per atom in nine of ten, but about one magnetic run in fifty ended in another state."}}, "run_times": {"relaxation_and_ground_state": ["The learned potential PET-OMat, first guess at the structure, which DFT may not use (11 atoms): 7 s on 4 vCPUs (Intel Xeon).", "Our DFT code, r²SCAN+rVV10 single point (11 atoms, 30 k-points, spin-polarised): 53 s on 4 vCPUs (Intel Xeon).", "Our DFT code, r²SCAN+rVV10 relaxation, 2 runs (11 atoms): 15 s (30 k-points, 6 steps) and 17 s (108 k-points, 3 steps) on 16 vCPUs (Intel Xeon).", "Our DFT code, r²SCAN+rVV10 single point with band energies, 2 runs (11 atoms, 30 k-points): 10 s (bands at 47 k-points) and 14 s (bands at 77 k-points) on 16 vCPUs (Intel Xeon).", "Our DFT code, r²SCAN+rVV10 single point with band energies (11 atoms, 30 k-points, bands at 27 k-points): 33 s on 4 vCPUs (Intel Xeon)."]}}